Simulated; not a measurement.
{"formula": "TbNi4B", "space_group": "P6/mmm", "property": "phonon-limited electrical resistivity", "method": {"name": "Harmonic phonons and their coupling to the electrons by linear response in r²SCAN, without spin–orbit coupling, and then the Boltzmann equation, whose result our own script scales to the converged plasma energy", "program": "our DFT code", "known_error": "In our tests it gave 0.35 to 1.6 times the measured resistivities of 37 compounds, and typically 0.85 times, but no crystal in those tests has 4f moments."}, "notes": ["The mesh of phonons stands for a supercell 14 Å wide. The electrons' smearing of 0.4 eV, with which the phonons were calculated, can hide a weak charge-density wave. For the sums over the Fermi surface, the phonons and their coupling were interpolated onto a much denser mesh.", "The resistivity that is given without an axis is the inverse of the conductivity's mean over directions, the mean free path is a mean too, and the plasma energy a root mean square.", "The 4f moments of Tb, which would scatter the carriers too, are left out.", "In our tests on 20 superconductors, λ in r²SCAN was typically 1.5 times the value inferred from experiment.", "The remaining notes are on the crystal's structure and ground state.", "Tb is calculated as trivalent, with its 4f electrons held in the core, so their moment and levels are left out. Its PAW file is pslibrary's, regenerated with an added f projector that was set by agreement with VASP."], "caution": "Some of these results are doubtful; see the notes after them.", "values": {"resistivity_300K_microohm_cm": 18, "resistivity_by_axis_300K_microohm_cm": {"a": 30, "c": 10}, "resistivity_rise_300K_percent_per_K": 0.38, "resistivity_77K_microohm_cm": 2.7, "resistivity_of_8nm_wire_along_best_of_three_axes_300K_microohm_cm": 16, "current_weighted_mean_free_path_300K_nm": 9.4, "drude_lifetime_300K_fs": 20, "electronic_thermal_conductivity_by_wiedemann_franz_300K_W_per_m_K": 40, "plasma_energy_eV": 3.6, "plasma_energy_by_axis_eV": {"a": 2.9, "c": 4.9}, "root_mean_square_fermi_speed_1e6_m_per_s": 0.42, "states_of_both_spins_at_fermi_level_per_eV_per_atom": 0.36, "electron_phonon_coupling_lambda": 0.23, "transport_electron_phonon_coupling": 0.22, "phonon_energy_below_which_half_of_the_transport_coupling_lies_meV": 16, "phonon_energy_below_which_half_of_the_resistivity_at_77K_lies_meV": 14}, "structure": {"cell": {"a": 4.944, "c": 6.884}, "sites": [["Tb", "1a", 0, 0, 0], ["Tb", "1b", 0, 0, 0.5], ["Ni", "2c", "1/3", "2/3", 0], ["Ni", "6i", 0.5, 0, 0.2918], ["B", "2d", "1/3", "2/3", 0.5]], "relaxed_in": "r²SCAN", "starting_structure": "a calculated one from the Materials Project"}, "ground_state": {"method": "r²SCAN", "program": "our DFT code", "energy_above_hull_meV_per_atom": 0, "magnetic_order_without_4f_moments": "none"}, "notes_on_the_results": {"notes": ["In μΩ cm, the resistivity is 1207 times the transport coupling, λ_tr, over the square of the plasma energy in eV, times 0.93 for how fully 300 K excites the phonons, and times 0.96 for the rest: the current favours the states that scatter least, and the bands change within kT of the Fermi level. The rise with temperature and the value at 77 K are by Ziman's formula, which at 77 K lay 10 to 80% above the full Boltzmann equation in our tests.", "The wire is a square one along c, the best of three directions at right angles, whose walls scatter every electron diffusely. Wires in other directions may differ: in our two tests on cubic metals, they gave up to 7% more in NiAl, and about twice as much in ReO₃.", "The mean free path isn't scaled to the converged plasma energy, and its convergence with the mesh for the Fermi surface wasn't checked. With an eighth of the points on the mesh for the Fermi surface, the resistivity comes out 1% lower, and the wire's differs by 1%. The full mesh's density of states is within 3% of the converged one. The phonons' own mesh wasn't refined. At q = (0.5, 0, 0) and q = (0.5, 0, 0.5) in the reciprocal axes of the cell that is given, where a distortion would double the primitive cell, the phonons are merely interpolated, so an instability there could be missed."]}, "run_times": {"this_property": ["Our DFT code, r²SCAN single point, 2 runs (12 atoms): 10 s (100 k-points) and 32 s (700 k-points) on 4 vCPUs (Intel Xeon).", "Our DFT code, r²SCAN relaxation (12 atoms, 384 k-points, 2 steps): 18 s on 16 vCPUs (AMD EPYC).", "Our DFT code, r²SCAN DFPT electron–phonon coupling with its ground state, Boltzmann resistivity and Eliashberg equations (12 atoms, 144 k-points, 18-point q-mesh, 3,888-point fine k- and q-mesh): 18 min on 60 vCPUs (Intel Xeon).", "Together these used 19 vCPU-hours."]}}